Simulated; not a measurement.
{"film": "amorphous TiO₂", "guest": "Sn", "method": "Plane-wave PAW DFT in our DFT code, at Γ, in fixed periodic cells with one added atom of the guest. Many starts were proposed by a learned potential, and r²SCAN found every structure here, with a cutoff of 330 eV, coarse grids and a held total spin. Energies are single points at those structures, with a free spin and the program's search for lower electronic states, in r²SCAN, r²SCAN+rVV10 and PBEsol at 570 eV, and in HSE06 and DD-PBE0 at 510 eV. (The cutoffs are smooth, and the program's warnings quote their upper ends, 10% higher.) Another method may prefer another site, spin or path than r²SCAN's. DD-PBE0 is PBE0 with 1/ε∞ of exact exchange, here 0.18. A full shell with a wide gap was tested for a magnetic state only in r²SCAN. There is no spin–orbit coupling, and no thermal or zero-point term. A cell's highest filled and lowest empty Kohn–Sham levels are given where they lie at the guest, shifted for its images, which can put them outside the gap.", "cells": "The film is modelled by 6 periodic cells, with no surface, which were chosen from 8 for a low energy and a wide gap. First the learned potential PET-MAD-S 1.6 quenched them from the melt at a median rate of about 50 K/ps, with springs to keep hot anions from pairing. r²SCAN, in an earlier build of our DFT code, then aged each by keeping whichever of over 100 local disturbances lowered it, and r²SCAN+rVV10 relaxed it to zero stress. This record uses 3 of them.", "check_against_measurements": "We found no measured energy of solution or charge level to check these against. Ten ions' bonds in silica, two silicate glasses and As₂Se₃ were a mean of 3.7% from those in X-ray absorption, and mostly too long, which missed our mark of 3%. The measured ions have compensating charges nearby, which these lack, and six are in a glass of another composition.", "known_errors": "Cells scatter by a median 0.14 eV, and in 10 trials another seed's first search moved the stablest energy by a mean of 0.15 eV (each about 6% of a typical one), and at worst by 0.65 eV. In cells four times as large, 9 energies at charge +1 moved by a mean of 0.02 eV (about 1%), 16 at +2 by 0.10 eV (2%), and 10 at higher charges by 0.25 eV (5%), and at worst by 0.53 eV. About a tenth of charged sites have a potential that is centred away from the guest, and can be further off. VASP's r²SCAN, at the same structures, differed from 21 energies of solution by a mean of 0.04 eV (1.5%). A search twice as hard found a site over 0.1 eV lower for 16 of 81 charges, and ended that much higher for 3. Real films have rarer and deeper sites, and other defects, than a few small cells do, and their density may differ.", "film_alone": {"atoms_in_a_cell": {"O": 72, "Ti": 36}, "density_g_per_cm3": 3.83, "r²SCAN_permittivity_at_Γ_as_a_median_of_three_cells": {"static": 33.0, "optical": 5.44}, "gap_at_Γ_eV": {"r²SCAN": 3.01, "r²SCAN+rVV10": 3.01, "PBEsol": 2.63, "HSE06": 4.2, "DD-PBE0": 4.3}}, "definitions": "An energy of solution is that of moving one atom from its own crystal (white (β) Sn, relaxed in each semilocal method on a dense mesh), or from the vacuum, to the lowest site found in a cell. Any electrons go to or from the middle of that method's gap. A real contact sets another Fermi level, and each eV higher adds the charge × 1 eV, so a negative energy needn't mean that the metal dissolves. A charge is the whole cell's, and needn't be the guest's oxidation state. Its images are corrected by Kumagai and Oba's scheme. Charges from 0 to +4 were tried. A learned potential relaxed over 100 starts in a cell, in its voids and its bonds, and at each charge r²SCAN relaxed the lowest few and some others. In cell 1 r²SCAN also started from low sites found there for Zr, Rh and Ti. In cell 2 r²SCAN also started from low sites found there for Zr, Ca and Au. In cell 3 r²SCAN also started from low sites found there for Mo, Co and Pt. The guest replaces no atom, so a slow reaction with the film could end lower. A charge has values only if r²SCAN leaves no loose electron, hole or spin in the film in at least half of the cells, though the film's own bonds may take up or give a pair of electrons. A level under 0 or over the gap lies in a band. Two of the film's atoms count as bonded up to 0.33 Å over their covalent radii's sum, unless both are Si, Ge, B or P and they share two or more N, O or C neighbours. A bond is listed as broken or made only if their distance also changes by over 0.5 Å, and a metal's contacts with metals, Si or Ge aren't listed.", "stablest_charge_at_mid-gap": {"r²SCAN": "+4", "r²SCAN+rVV10": "+4", "PBEsol": "+4", "HSE06": "+4", "DD-PBE0": "+4"}, "its_mean_energy_of_solution_eV": {"from_its_crystal": {"r²SCAN": -3.61, "r²SCAN+rVV10": -3.83, "PBEsol": -3.1}, "from_the_free_atom": {"r²SCAN": -6.74, "r²SCAN+rVV10": -7.22, "PBEsol": -6.67, "HSE06": -6.85, "DD-PBE0": -6.56}}, "references'_moments_μB": {"the_free_atom": 2.0}, "mean_charge_levels_over_the_valence_edge_eV": {"r²SCAN": {"+4/+2": 2.46}, "r²SCAN+rVV10": {"+4/+2": 2.46}, "PBEsol": {"+4/+2": 2.04}, "HSE06": {"+4/+2": 3.13}, "DD-PBE0": {"+4/+2": 3.09}}, "methods_agree_on": {"the_stablest_charge": true, "the_sign_from_its_crystal": true, "the_sign_from_the_free_atom": true}, "by_charge": {"+4": {"mean_from_its_crystal_eV": {"r²SCAN": -3.61, "r²SCAN+rVV10": -3.83, "PBEsol": -3.1}, "mean_from_the_free_atom_eV": {"r²SCAN": -6.74, "r²SCAN+rVV10": -7.22, "PBEsol": -6.67, "HSE06": -6.85, "DD-PBE0": -6.56}, "r²SCAN_lowest_sites": {"cell 1": {"from_its_crystal_eV": -3.45, "charge_correction_in_that_eV": 0.25, "film's_bonds_changed": {"broken": {"Ti–O": 10}, "made": {"Ti–O": 14}}, "neighbours_Å": "O 2.01, O 2.02, O 2.05, O 2.06, O 2.13, O 2.24", "guest's_Bader_charge_e": 2.6, "cell's_moment_μB": 0}, "cell 2": {"from_its_crystal_eV": -3.51, "charge_correction_in_that_eV": 0.62, "film's_bonds_changed": "none", "neighbours_Å": "O 2.01, O 2.03, O 2.08, O 2.13, O 2.14, O 2.16", "guest's_Bader_charge_e": 2.59, "cell's_moment_μB": 0}, "cell 3": {"charge_correction_in_that_eV": 0.42, "film's_bonds_changed": {"broken": {"Ti–O": 49}, "made": {"Ti–O": 52}}, "neighbours_Å": "O 2.00, O 2.00, O 2.05, O 2.07, O 2.10", "guest's_Bader_charge_e": 2.57, "cell's_moment_μB": 0}}}}, "charges_with_no_value": {"0": "In r²SCAN an electron lies in the film, away from the guest, in most or all of the cells.", "+1": "In r²SCAN an electron lies in the film, away from the guest, in most or all of the cells.", "+3": "In r²SCAN an electron lies in the film, away from the guest, in most or all of the cells."}, "run_times": ["the guest's starting places, by geometry alone, 3 runs: 7 s each on 4 vCPUs (Intel Xeon).", "relaxations with a learned potential, and not DFT, 30 runs (109 atoms): 4 to 23 s each on one shared H100.", "relaxations at each charge, in r²SCAN at the searches' cutoff, in our DFT code, 3 runs (109 atoms): 2,082 to 3,194 s each on 8 vCPUs (AMD EPYC 9755).", "relaxations at each charge, in r²SCAN at the searches' cutoff, in our DFT code, 9 runs (109 atoms): 24 to 224 s each on 4 vCPUs (AMD EPYC 9755).", "single points in r²SCAN, then r²SCAN+rVV10, then PBEsol, with the search for lower states, in our DFT code, 9 runs (108 to 109 atoms): 77 to 237 s each on 8 vCPUs (AMD EPYC, AMD EPYC 9755).", "single points in HSE06, then DD-PBE0, with the search for lower states, in our DFT code, 3 runs (108 atoms): 14 to 15 s each on one H200.", "relaxations of the film with the guest taken out, in r²SCAN at the searches' cutoff, in our DFT code, 4 runs (108 atoms): 121 to 444 s each on 4 vCPUs (AMD EPYC 9755).", "single points in r²SCAN, with the search for lower states, in our DFT code, 3 runs (108 atoms): 85 to 229 s each on 8 vCPUs (AMD EPYC 9755).", "single points in HSE06, then DD-PBE0, with the search for lower states, in our DFT code, 6 runs (109 atoms): 15 to 30 s each on one H100.", "the free atom in r²SCAN, in our DFT code (1 atoms): 185 s on 8 vCPUs (AMD EPYC).", "the free atom in r²SCAN+rVV10, in our DFT code (1 atoms): 380 s on 8 vCPUs (AMD EPYC).", "the free atom in PBEsol, in our DFT code (1 atoms): 100 s on 8 vCPUs (AMD EPYC).", "the free atom in HSE06, in our DFT code (1 atoms): 107 s on 8 vCPUs (AMD EPYC).", "the free atom in DD-PBE0, in our DFT code (1 atoms): 157 s on 8 vCPUs (Intel Xeon).", "the guest's own crystal, relaxed in r²SCAN, in our DFT code (4 atoms): 27 s on 8 vCPUs (AMD EPYC).", "the guest's own crystal, relaxed in r²SCAN+rVV10, in our DFT code (4 atoms): 42 s on 8 vCPUs (AMD EPYC).", "the guest's own crystal, relaxed in PBEsol, in our DFT code (4 atoms): 17 s on 8 vCPUs (AMD EPYC)."]}